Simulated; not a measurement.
{"formula": "BaNd2Mo4O16", "space_group": "C2/c", "property": "band gap under pressure", "method": {"name": "r²SCAN, from cells of slightly less and more volume with the shape and atoms relaxed, at 0 K", "program": "our DFT code", "known_error": "In our tests of r²SCAN on nine mostly stiff crystals without moments, the gap's dE/d ln V was on average 1.0 eV from the measured one and its dE/dP 7 meV per GPa, though a soft crystal's error per GPa can be many times that; none of those tests used our PAW files with 4f in the core."}, "notes": ["With 4f held in the core, the band edges are those of the other electrons, and the real crystal may have a 4f level between them.", "The remaining notes are on the crystal's structure and ground state.", "Nd is calculated as trivalent, with its 4f electrons held in the core, so their moment and levels are left out. Its PAW file is pslibrary's, regenerated with an added f projector that was set by agreement with VASP.", "The gap in r²SCAN is usually too narrow, but the 4f levels that are left out, above all Pr's and Tb's, can really lie inside a wide gap, and make the real one narrower still."], "caution": "Some of these results are doubtful; see the notes after them.", "values": {"gap_slope_with_pressure_meV_per_GPa": null, "gap_slope_with_log_volume_eV": null, "least_direct_gap_slope_with_log_volume_eV": 1.18, "hydrostatic_bulk_modulus_GPa": 49.3}, "structure": {"cell": {"a": 5.345, "b": 12.828, "c": 19.506, "beta": 91.23}, "sites": [["Ba", "4e", 0, 0.0316, 0.25], ["Nd", "8f", 0.0021, 0.1475, 0.4666], ["Mo", "8f", 0.0044, 0.2591, 0.8486], ["Mo", "8f", 0.0088, 0.4407, 0.0924], ["O", "8f", 0.1274, 0.1401, 0.8237], ["O", "8f", 0.1236, 0.4151, 0.3304], ["O", "8f", 0.1495, 0.331, 0.0471], ["O", "8f", 0.1568, 0.2416, 0.5697], ["O", "8f", 0.2094, 0.3048, 0.712], ["O", "8f", 0.2283, 0.4574, 0.605], ["O", "8f", 0.244, 0.1495, 0.137], ["O", "8f", 0.2506, 0.0175, 0.5367]], "relaxed_in": "r²SCAN", "starting_structure": "a measured one from the Crystallography Open Database"}, "ground_state": {"method": "r²SCAN", "program": "our DFT code", "energy_above_hull_meV_per_atom": 0, "band_gap_eV": 3.78, "magnetic_order_without_4f_moments": "none"}, "notes_on_the_results": {"notes": ["With 2% less and more volume (steps of 0.02 in ln V), and the shape and atoms relaxed, the pressure changes by +1.05 and −0.92 GPa, which is a bulk modulus of 49.3 GPa. Each 1% of volume changes a by 0.33%, b by 0.13% and c by 0.54%, and the angles too.", "The r²SCAN gap changes by −51 meV when squeezed and by +23 meV when stretched. Those make no single slope, as the top of the valence bands moves to another k-point when squeezed. The squeezed side alone gives a dE/d ln V of 2.56 eV and the stretched side 1.17, and neither counts as a result.", "The least direct gap changes by −24 meV when squeezed and by +23 meV when stretched, so its dE/d ln V is 1.18 eV and its dE/dP is −24.0 meV per GPa."]}, "run_times": {"this_property": ["Our DFT code, r²SCAN relaxation in a fixed cell, 7 runs (46 atoms, 54 k-points): from 79 s (3 steps) to 2.7 min (6 steps) on 16 vCPUs (Intel Xeon), summing to 15 min.", "Our DFT code, r²SCAN single point with band energies, 3 runs (46 atoms): from 32 s (24 k-points, bands at 32 k-points) to 36 s (20 k-points, bands at 31 k-points) on 16 vCPUs (Intel Xeon), summing to 1.7 min.", "Together these used 4.4 vCPU-hours."]}}